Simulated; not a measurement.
{"formula": "Sr2CuO2(CO3)", "space_group": "I4/m", "property": "surface energy and band edges", "of": {"face": "(1 0 1)", "terminations": ["O, with Sr at 0.25 Å beneath it as cut", "Cu2O2, with O at 0.69 Å beneath it as cut"]}, "method": {"name": "r²SCAN on a slab, with HSE06 for the band edges that are marked so", "program": "dft"}, "notes": ["The cut breaks 18.2 Sr–O (2.50 to 2.80 Å) and 3.0 Cu–O (1.95 Å) bonds per nm², besides 3.0 Cu–O (2.71 Å) and 1.5 Sr–O (3.27 Å) contacts, for the two new faces together.", "The slab's two sides differ, so its energy and stress are their means, and any pair of numbers is in the order of the terminations.", "The slab is bare and stoichiometric. A learned potential (PET-OMat) chose its cut and starting positions, from which r²SCAN relaxed it, with its middle held.", "The remaining notes are on the crystal's structure and ground state.", "r²SCAN can choose the wrong magnetic order, or give one to a crystal that really has none."], "caution": "Some of these results are doubtful; see the notes after them.", "values": {"mean_surface_energy_J_per_m2": null, "ionisation_energy_eV": null, "electron_affinity_eV": null}, "structure": {"cell": {"a": 7.788, "c": 15.051}, "sites": [["Sr", "4e", 0, 0, 0.1284], ["Sr", "4e", 0, 0, 0.3518], ["Sr", "8g", 0, 0.5, 0.1356], ["Cu", "8f", 0.25, 0.25, 0.25], ["C", "8h", 0.2447, 0.2642, 0], ["O", "8h", 0.0783, 0.266, 0], ["O", "16i", 0.0001, 0.2499, 0.2397], ["O", "16i", 0.1744, 0.2367, 0.4258]], "relaxed_in": "r²SCAN", "starting_structure": "a calculated one from the Materials Project", "slab": {"atoms": 108, "thickness_A": 20.8, "surface_cell": {"a": 7.79, "b": 9.33, "gamma": 114.7}}}, "ground_state": {"method": "r²SCAN", "program": "dft", "energy_above_hull_meV_per_atom": 23, "magnetic_order": "antiferromagnetic"}, "notes_on_the_results": {"notes": ["The slab, or the cell that it's set against, may not have kept the crystal's state of spins and orbitals, since the slab has under a quarter of that cell's gap. So its figures are unreliable, and none is given as a value.", "The remaining notes are on the crystal's structure and ground state.", "The crystal's relaxation began in space group I-4 with 36 atoms in the primitive cell, and ended within 0.03 Å of the higher symmetry of space group I4/m.", "Without a U, the gap in r²SCAN of a compound with moments on an open d shell can be several times too narrow."], "on_the_method": {"known_error": "None applies, since it gives no value."}}, "run_times": {"this_property": ["The learned potential PET-OMat, first guess at the structure, which DFT may not use (36 atoms): 14 s on 4 vCPUs (AMD EPYC).", "The learned potential PET-OMat, screening and relaxations of candidate slabs, 5 runs: from 9 s (at most 96 atoms) to 18 min (at most 200 atoms, 11 faces) on 16 vCPUs (Intel Xeon), summing to 33 min.", "r²SCAN relaxation in a fixed cell, 9 runs (spin-polarised, cell with vacuum): from 2.2 min (72 atoms, 9 k-points, 6 steps) to 13 min (108 atoms, 6 k-points, 20 steps) on 16 vCPUs (AMD EPYC), summing to 52 min.", "r²SCAN single point, 19 runs (spin-polarised): from 56 s (72 atoms, 6 k-points, cell with vacuum) to 15 min (180 atoms, 12 k-points, cell with vacuum) on 16 vCPUs (AMD EPYC), summing to 78 min.", "r²SCAN single point, 3 runs (180 atoms, spin-polarised, cell with vacuum): from 7.8 min (12 k-points) to 18 min (30 k-points) on 32 vCPUs, summing to 39 min.", "r²SCAN single point with band energies, 6 runs (spin-polarised): from 16 s (36 atoms, 16 k-points, bands at 1 k-point) to 20 min (180 atoms, 12 k-points, bands at 14 k-points, cell with vacuum) on 16 vCPUs, summing to 53 min.", "HSE06 single point with band energies (36 atoms, 16 k-points, bands at 1 k-point, spin-polarised): 2.0 min on 16 vCPUs (AMD EPYC).", "HSE06 single point, 3 runs (72 atoms, spin-polarised, cell with vacuum): from 6.8 min (6 k-points) to 10 min (9 k-points) on 16 vCPUs (AMD EPYC), summing to 26 min.", "Together these used 86 vCPU-hours.", "These runs were for 5 cuts of its faces together."]}}